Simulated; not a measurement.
{"formula": "RhSbO4", "space_group": "P2_1/c", "property": "relaxed structure and formation energy", "method": {"name": "r²SCAN", "program": "dft", "known_error": "On oxides and halides in our tests, it missed measured formation enthalpies by 0.07 eV per atom and volumes by 1% on average. Its competing phases and elements may have used any of our builds. Put on one zero, their energies agreed within 0.13 meV per atom in nine of ten, but about one magnetic run in fifty ended in another state."}, "notes": ["A learned potential took the relaxation's first steps, and DFT finished it. No distortion of lower symmetry was looked for, except any that an order of spins or orbitals brings, so the crystal may be unstable against one.", "The values with spin–orbit coupling rest on a further run, with no atom moved. All the others leave it out.", "The hull is built from a list of measured and predicted phases of these elements, in the same method. Most of those were relaxed by a learned potential and then loosely by DFT, which in a few left the potential's cell as it was.", "In our tests the cohesive energies of 22 transition metals missed by 0.4 eV per atom on average, and a compound carries its elements' errors in proportion.", "A label such as O1 counts that element's sites, in the structure's order.", "The formation energy is relative to fcc Rh, rhombohedral Sb and O₂ molecules."], "caution": "Some of these results are doubtful; see the notes after them.", "structure": {"cell": {"a": 5.54, "b": 4.66, "c": 5.605, "beta": 111.96}, "sites": [["Rh", "2a", 0, 0, 0], ["Sb", "2d", 0.5, 0, 0.5], ["O", "4e", 0.1591, 0.1875, 0.3533], ["O", "4e", 0.3518, 0.6943, 0.6587]], "relaxed_in": "r²SCAN", "before_relaxation": {"source": "a calculated one from the Alexandria database", "space_group": "P2_1/c", "cell": {"a": 5.664, "b": 4.657, "c": 5.716, "beta": 112.56}, "sites": [["Rh", "2a", 0, 0, 0], ["Sb", "2d", 0.5, 0, 0.5], ["O", "4e", 0.1709, 0.2161, 0.3378], ["O", "4e", 0.3394, 0.7124, 0.6669]]}}, "values": {"formation_energy_eV_per_atom": -1.299, "energy_above_hull_meV_per_atom": 5, "cohesive_energy_eV_per_atom": 4.52, "band_gap_eV": 0.9, "gap_is_direct": false, "least_direct_gap_eV": 1.06, "density_g_per_cm3": 7.14, "volume_Å3_per_atom": 11.18, "magnetic_order": "none", "formation_energy_with_spin_orbit_eV_per_atom": -1.295, "band_gap_with_spin_orbit_eV": 0.91, "least_direct_gap_with_spin_orbit_eV": 1.07, "dimensions_of_bonding": 3, "is_polar": false, "nearest_neighbours_Å": {"Sb–O": 1.96, "Rh–O": 2.03}, "neighbours": {"Rh": "6 O (4 at 2.03 and 2 at 2.04 Å) [RhO₆ octahedron, angles 77 to 103°]", "Sb": "6 O (2 at 1.96, 2 at 1.99 and 2 at 2.01 Å) [SbO₆ octahedron, angles 79 to 101°]", "O1": "1 Sb at 1.96 Å and 2 Rh at 2.03 and 2.04 Å", "O2": "2 Sb at 1.99 and 2.01 Å and 1 Rh at 2.03 Å"}, "shortest_distances_of_other_pairs_Å": {"Rh–Sb": 3.12, "Rh–Rh": 3.64, "Sb–Sb": 3.64}, "lowest_mixture_of_other_formulas": [{"formula": "Rh2SbO6", "space_group": "P4_2/mnm", "share_of_atoms": 0.75, "formation_energy_eV_per_atom": -1.182, "structure_is_from": "Alexandria"}, {"formula": "SbO2", "space_group": "C2/c", "share_of_atoms": 0.25, "formation_energy_eV_per_atom": -1.499, "structure_is_from": "the Materials Project"}], "energy_above_that_mixture_meV_per_atom": -38}, "notes_on_the_results": {"notes": ["Through its 6 O, Rh shares edges with 2 Sb, and corners with 4 Rh (Rh–O–Rh 127°) and 4 Sb. Through its 6 O, Sb shares edges with 2 Rh, and corners with 4 Rh and 4 Sb (Sb–O–Sb 131°).", "The crystal lies 5 meV per atom above another structure of this formula, one from the Materials Project in space group I4_1md. That structure has a formation energy of −1.304 eV per atom and 11.2 Å³ per atom, and is listed with 12 atoms in its primitive cell. On its own mesh of k-points, that structure's gap is 0.8 eV in r²SCAN (a full calculation, which looks between those k-points, may find it up to 1 eV narrower, or closed).", "No moments survive from a start with parallel spins.", "The band gap is indirect, from a point near k = (0.19, 0, −0.01) to a point near k = (0.4, 0.28, −0.21). The least direct gap lies at a point near k = (0.37, 0.23, −0.19). Here k is in the reciprocal axes of the conventional cell.", "In our tests on compounds of Rh, Ir, Pd, Pt or Au with oxygen or a halogen, so narrow a gap in r²SCAN was typically 45 to 65% narrower than HSE06's, which may itself be too wide."]}, "run_times": {"relaxation_and_ground_state": ["The learned potential PET-MAD, first guess at the structure, which DFT may not use (12 atoms): 16 s on 4 vCPUs (Intel Xeon).", "r²SCAN single point, 3 runs (12 atoms): from 9 s (96 k-points) to 18 s (256 k-points) on 4 vCPUs (AMD EPYC), summing to 41 s.", "r²SCAN relaxation (12 atoms, 150 k-points, 8 steps): 10 s on 16 vCPUs (AMD EPYC).", "r²SCAN single point with band energies (12 atoms, 180 k-points, bands at 227 k-points): 12 s on 16 vCPUs (AMD EPYC).", "r²SCAN single point with band energies, 2 runs (12 atoms, 180 k-points): 12 s (bands at 15 k-points) and 14 s (bands at 32 k-points) on 4 vCPUs (AMD EPYC).", "r²SCAN+SOC single point with band energies (12 atoms, 96 k-points, bands at 16 k-points): 10 s on 16 vCPUs (AMD EPYC).", "Together these used 14 vCPU-minutes."]}}